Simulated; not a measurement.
{"formula": "NaInBr4", "space_group": "P2_12_12_1", "property": "second-order optical susceptibility", "method": {"name": "r²SCAN perturbation theory to third order, for the electrons at low frequency with the ions held, on the structure from r²SCAN+rVV10", "program": "The DFT code, with our own scripts for the figures over directions", "known_error": "In our tests on 17 crystals with gaps over 1.5 eV in r²SCAN, a main entry was typically 15% from the one measured with infrared light and at worst 3 times it, in NaNO₂, and small entries were far rougher."}, "notes": ["The response has local fields but no excitons, and keeps r²SCAN's own gap, which is about 3.3 eV on its k-mesh, though a mesh can miss the band edges.", "d is half of χ⁽²⁾, in Voigt's notation with x, y and z along a, b and c. Symmetry, and Kleinman's at low frequency, gives the entries that aren't listed, and all change sign in the inverted crystal.", "A powder's d is Kurtz and Perry's root mean square over orientations, which ignores phase matching. The largest d is a size, without its sign.", "Miller's ratio is the powder's d over the cube of the mean linear susceptibility.", "The remaining notes are on the crystal's structure and ground state.", "The gap of a halide in r²SCAN+rVV10 is typically 25 to 35% too narrow, by our tests."], "structure": {"cell": {"a": 6.72, "b": 10.336, "c": 10.827}, "sites": [["Na", "4a", 0.0565, 0.0328, 0.145], ["In", "4a", 0.0289, 0.7431, 0.7867], ["Br", "4a", 0.1478, 0.5491, 0.9069], ["Br", "4a", 0.1527, 0.7529, 0.2086], ["Br", "4a", 0.1772, 0.9458, 0.8835], ["Br", "4a", 0.1876, 0.7427, 0.576]], "relaxed_in": "r²SCAN+rVV10", "starting_structure": "a measured one from the Crystallography Open Database"}, "values": {"powder_d_pm_per_V": 0.56, "largest_d_with_pump_and_harmonic_polarised_alike_pm_per_V": 0.76, "light_polarised_for_that_d": "at θ = 55° from z and φ = 45° from x", "d_pm_per_V": {"d14": -0.66}, "refractive_indices_for_light_polarised": {"along a": 1.812, "along b": 1.805, "along c": 1.787}, "miller_ratio_pm_per_V": 0.049}, "ground_state": {"method": "r²SCAN+rVV10", "program": "dft", "energy_above_hull_meV_per_atom": 35, "magnetic_order": "none"}, "run_times": {"this_property": ["r²SCAN DFPT Raman tensors and χ⁽²⁾ with their ground state (24 atoms, 12 k-points, further k-points of its own for the field's response): 15 min on 16 vCPUs (Intel Xeon)."]}}